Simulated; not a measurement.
{"formula": "Er2H2I3Cl", "space_group": "P3m1", "property": "effective masses", "method": {"name": "r²SCAN+rVV10 without spin–orbit coupling or phonons, as the bare bands' conductivity masses, averaged over each edge's carriers at 300 K", "program": "Our DFT code and BoltzTraP2 26.3.1", "known_error": "We have no test with 4f electrons in the core, and in our tests against HSE06 with spin–orbit coupling, r²SCAN's mean masses were 8% off for the electrons of 12 semiconductors and 13% off for the holes of nine, which were mostly too light."}, "notes": ["A carrier's mass is the harmonic mean over directions.", "The distance to the next band is the least at one k-point, among the states within 0.1 eV of the edge.", "Spin–orbit coupling on its heavy atoms can change the masses markedly.", "Real 4f levels, which are left out, can lie within the gap, and then take the place of a band edge.", "Coordinates of k are in the reciprocal axes of the conventional cell.", "The remaining notes are on the crystal's structure and ground state.", "Er is calculated as trivalent, with its 4f electrons held in the core, so their moment and levels are left out. Its PAW file is pslibrary's, regenerated with an added f projector that was set by agreement with VASP.", "The gap in r²SCAN+rVV10 is usually too narrow, but the 4f levels that are left out, above all Pr's and Tb's, can really lie inside a wide gap, and make the real one narrower still.", "With spin–orbit coupling a gap in r²SCAN+rVV10 is usually too narrow, so it needn't be nearer the real one than the gap without.", "The ground state's values with spin–orbit coupling are our DFT code's without it, plus the changes that VASP finds in r²SCAN, since our DFT code can't add it with our PAW files that hold 4f electrons in the core."], "caution": "The crystal's structure or ground state is in some doubt; see the notes after the results.", "values": {"electron_mass_mₑ": 1.1, "electron_masses_by_direction_mₑ": {"in the ab plane": 1.3, "along c": 0.81}, "electron_density_of_states_mass_mₑ": 4.1, "effective_density_of_conduction_states_at_300_K_per_cm3": 2e+20, "conduction_bottom_at": "near k = (0, 0.19, 0.01)", "distance_to_the_next_conduction_band_eV": 0.29, "hole_mass_mₑ": 1.3, "hole_masses_by_direction_mₑ": {"in the ab plane": 1.0, "along c": 3.1}, "hole_density_of_states_mass_mₑ": 3.1, "effective_density_of_valence_states_at_300_K_per_cm3": 1.3e+20, "valence_top_at": "near k = (0.04, 0.04, 0)", "distance_to_the_next_valence_band_eV": 0.0}, "structure": {"cell": {"a": 3.877, "c": 14.764}, "sites": [["Er", "1a", 0, 0, 0], ["Er", "1a", 0, 0, 0.4734], ["H", "1b", "1/3", "2/3", 0.4765], ["H", "1c", "2/3", "1/3", 0.9998], ["I", "1b", "1/3", "2/3", 0.1426], ["I", "1b", "1/3", "2/3", 0.8571], ["I", "1c", "2/3", "1/3", 0.6174], ["Cl", "1c", "2/3", "1/3", 0.3618]], "relaxed_in": "r²SCAN+rVV10", "starting_structure": "a calculated one from the Open Quantum Materials Database"}, "ground_state": {"method": "r²SCAN+rVV10", "program": "our DFT code", "energy_above_hull_meV_per_atom": 14, "magnetic_order_without_4f_moments": "none"}, "notes_on_the_results": {"notes": ["The remaining notes are on the crystal's structure and ground state.", "The ground state's band edges weren't searched for again with spin–orbit coupling, so its gap with that may be too wide."]}, "run_times": {"this_property": ["Our DFT code, r²SCAN+rVV10 single point with band energies, 2 runs (8 atoms, 72 k-points): 8 s (bands at 2 k-points) and 22 s (bands at 38 k-points) on 4 vCPUs (Intel Xeon).", "Our DFT code, r²SCAN+rVV10 single point with band energies, 4 runs (8 atoms, 72 k-points): from 8 s (bands at 228 k-points) to 18 s (bands at 320 k-points) on 16 vCPUs (Intel Xeon), summing to 51 s.", "BoltzTraP2, band interpolation and Boltzmann transport (8 atoms, 11 bands, 356 irreducible k-points): 6 s on 4 vCPUs (AMD EPYC).", "Together these used 16 vCPU-minutes."]}}